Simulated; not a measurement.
{"formula": "SrRuGa6", "space_group": "P4/mmm", "property": "Bader charges", "method": {"name": "r²SCAN, with Bader's analysis of the density", "program": "our DFT code", "known_error": "In our tests on over 100 crystals, our DFT code's and VASP's mean charges of an element differed by 0.01 e in the median, and by about 0.3 e at most, in perchlorates, where our DFT code's match a calculation with all the electrons."}, "notes": ["Sites are numbered by element in the order of the structure's list, and are given only where an element's atoms differ by 0.05 e or more.", "A Bader charge is not an oxidation state: in a salt it's usually smaller, and in an alloy it also counts how the atoms share the space.", "Our own script averages the atoms' charges, and gives any maximum of the density on a bond between two like atoms of a non-metal or metalloid to those atoms.", "Electrons between the atoms, as in an electride, count as an atom's unless the density has a maximum there."], "structure": {"cell": {"a": 4.302, "c": 8.313}, "sites": [["Sr", "1a", 0, 0, 0], ["Ru", "1b", 0, 0, 0.5], ["Ga", "2h", 0.5, 0.5, 0.1483], ["Ga", "4i", 0, 0.5, 0.3366]], "relaxed_in": "r²SCAN", "starting_structure": "a calculated one from the Alexandria database"}, "values": {"mean_charges_e": {"Sr": 1.34, "Ru": -0.94, "Ga": -0.07}, "charges_of_unlike_sites_e": {"Ga1": -0.55, "Ga2": 0.17}, "mean_basin_volumes_Å3": {"Sr": 19.0, "Ru": 20.6, "Ga": 19.0}}, "ground_state": {"method": "r²SCAN", "program": "our DFT code", "energy_above_hull_meV_per_atom": 116, "magnetic_order": "none"}, "run_times": {"this_property": ["Our DFT code, r²SCAN single point with Bader charges (8 atoms, 576 k-points): 29 s on 4 vCPUs (Intel Xeon)."]}}